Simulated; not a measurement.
{"formula": "Ba5Eu8Zn4O21", "space_group": "I4/m", "property": "magnetic ground state among collinear orders", "method": {"name": "r²SCAN", "program": "dft", "known_error": "On compounds whose moments are Eu's in our tests, it told rightly whether a magnet has a net moment or is an antiferromagnet in 40 of 65, gave a net moment to 25 of the 51 antiferromagnets, and gave moments to all 6 that have no magnetic order. Its competing phases and elements may have used any of our builds. Put on one zero, their energies agreed within 0.13 meV per atom in nine of ten, but about one magnetic run in fifty ended in another state."}, "notes": ["The moments are spins alone, and a site's is that within a sphere whose radius is about 0.4 of its atom's shortest bond.", "A label such as Eu1 counts that element's sites, in the structure's order.", "r²SCAN puts Eu's filled 4f levels too high, which narrows the gap of a compound of divalent Eu or closes it, and its volume can be 5% too small. It also binds trivalent Eu too weakly, by about 0.6 eV for each Eu atom beyond its usual error, in our test against measurement.", "Beside the open 4f shell of trivalent Ce, Eu or Yb, the gap in r²SCAN usually opens at the 4f levels, and was 4 to 8 times too narrow in our tests on five oxides."], "caution": "Some of these results are doubtful; see the notes after them.", "values": {"magnetic_order": "ferromagnetic", "kind_of_order_is_decided_in_this_method": true, "net_moment_μB_per_formula_unit": 48.0, "magnetisation_T": 0.99, "site_moments_μB": {"Eu1": 5.98, "Eu2": 5.97, "O1": -0.07, "O3": -0.08, "O4": -0.07}, "list_of_orders": [{"order": "parallel spins", "energy_meV_per_magnetic_atom": 0}, {"order": "spins opposed in all of the Eu2–Eu2 pairs at 3.32 Å, none of the Eu1–Eu2 pairs at 3.50 Å, none of the Eu2–Eu2 pairs at 4.70 Å and all of the Eu1–Eu2 pairs at 4.82 Å", "energy_meV_per_magnetic_atom": 1.2}, {"order": "spins opposed in half of the Eu2–Eu2 pairs at 3.32 Å, 1/4 of the Eu1–Eu2 pairs at 3.50 Å, half of the Eu2–Eu2 pairs at 4.70 Å and 1/4 of the Eu1–Eu2 pairs at 4.82 Å", "energy_meV_per_magnetic_atom": 1.4}, {"order": "spins opposed in half of the Eu2–Eu2 pairs at 3.32 Å, half of the Eu1–Eu2 pairs at 3.50 Å, all of the Eu2–Eu2 pairs at 4.70 Å and all of the Eu1–Eu2 pairs at 4.82 Å", "energy_meV_per_magnetic_atom": 3.7}]}, "structure": {"cell": {"a": 13.973, "c": 5.773}, "sites": [["Ba", "2a", 0, 0, 0], ["Ba", "8h", 0.1381, 0.4683, 0], ["Eu", "8h", 0.1657, 0.7504, 0], ["Eu", "8h", 0.3572, 0.5886, 0], ["Zn", "8h", 0.0424, 0.2533, 0], ["O", "2b", 0, 0, 0.5], ["O", "8h", 0.0319, 0.6258, 0], ["O", "16i", 0.0455, 0.8207, 0.2463], ["O", "16i", 0.1463, 0.2605, 0.2444]], "relaxed_in": "r²SCAN", "starting_structure": "a measured one from the Crystallography Open Database"}, "ground_state": {"method": "r²SCAN", "program": "dft", "energy_above_hull_meV_per_atom": 0}, "notes_on_the_results": {"notes": ["By their coarse meshes of k-points, the list's energies can be several meV off.", "Its Eu has a moment of about 6 μB, which marks it as trivalent, or nearly so. The real trivalent ion has no moment in its ground state, since its orbital moment, which is left out here, cancels its spin. r²SCAN also puts its one empty majority-spin 4f level at or just above the Fermi level, which closes any real gap or makes it far too narrow.", "The pairs that O bridges at over 140° are Eu–O–Eu at 4.70 Å (180°) and 4.82 Å (168°).", "This is the lowest state found from 46 collinear starts. The list's distances and energies, per Eu, are from rougher runs with fewer k-points, on the structure relaxed from parallel spins. With the full k-points, and relaxed only where that promised a gain, the best other state lies 1.2 meV per Eu higher. The list leaves out further states, from +1.5 up."]}}